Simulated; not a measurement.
{"formula": "Na6ZnCl8", "space_group": "Fm-3m", "property": "refractive index and optical absorption", "method": {"name": "r²SCAN by independent particles, moved to HSE06's gap, without excitons, local fields, phonons or spin–orbit coupling", "program": "dft", "known_error": "In our tests on 54 crystals with direct gaps over 1.2 eV, it missed the refractive index measured below the gap by 3% on average, while Abbe numbers were about a quarter too high, and absorption near the edge was often only half the measured."}, "notes": ["The onsets rest on HSE06's gap, which is too narrow in such halides, and leave out excitons, which lower a real edge and so take back part of that error. In our tests on five, that gap lay from 1.5 eV under the measured edge of absorption to 0.3 above it.", "The remaining notes are on the crystal's structure and ground state.", "The gap of a halide in r²SCAN is typically 25 to 35% too narrow, by our tests."], "structure": {"cell": {"a": 11.129}, "sites": [["Na", "24d", 0, 0.25, 0.25], ["Zn", "4a", 0, 0, 0], ["Cl", "8c", 0.25, 0.25, 0.25], ["Cl", "24e", 0.2244, 0, 0]], "relaxed_in": "r²SCAN", "starting_structure": "a calculated one, made by putting other elements into a structure from the Materials Project or the Crystallography Open Database and relaxing it with the learned potential PET-OMat"}, "values": {"refractive_index_at_long_wavelengths": 1.61, "electronic_permittivity": 2.59, "refractive_index_at_589_nm": 1.63, "abbe_number": 47, "onset_of_direct_absorption_at_1_per_μm_eV": 6.11, "onset_above_band_gap_eV": 0.22, "onset_of_direct_absorption_at_10_per_μm_eV": 6.82, "direct_absorption_at_589_nm_per_μm": 0, "efficiency_of_an_ideal_solar_cell_0.5_μm_thick_by_direct_absorption_percent": 0.0}, "ground_state": {"method": "r²SCAN", "program": "dft", "energy_above_hull_meV_per_atom": 16, "magnetic_order": "none"}, "notes_on_the_results": {"notes": ["Every transition is moved up by 0.83 eV, which makes the least direct gap 5.89 eV, as in HSE06. That is also its band gap.", "The transition across r²SCAN's least direct gap, at Γ, is forbidden or nearly so: its Kane energy 2|p|²/m is under 0.01 eV. The first transition at that point whose mean Kane energy is 1 eV or more lies 0.21 eV higher.", "Up to 13 eV, the mean ε₂, smoothed by 0.1 eV, has peaks of 0.87 at 7.1 eV, 3.7 at 8.8 eV, 4.2 at 10.5 eV and 4.4 at 11.4 eV."]}, "run_times": {"this_property": ["HSE06 single point with band energies (15 atoms, 16 k-points, bands at 2 k-points): 21 s on 16 vCPUs (Intel Xeon).", "r²SCAN single point with independent-particle optics (15 atoms, 4×4×4 k-mesh, 126 bands, k·p interpolation between the k-points): 33 s on 4 vCPUs (Intel Xeon).", "r²SCAN single point with independent-particle optics (15 atoms, 4×4×4 k-mesh, 1 k-point for the optics, 37 empty bands): 13 s on 4 vCPUs (Intel Xeon).", "Together these used 8.7 vCPU-minutes."]}}